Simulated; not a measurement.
{"formula": "Zr2AgC", "space_group": "R-3m", "property": "magnetic ground state among collinear orders", "method": {"name": "r²SCAN", "program": "dft", "known_error": "On metals with no moment on V to Ni or in an f shell in our tests, it told rightly whether a magnet has a net moment or is an antiferromagnet in 4 of 7, gave moments to 7 of 18 that have no magnetic order, and made weak magnets' moments several times too large. Its competing phases and elements may have used any of our builds. Put on one zero, their energies agreed within 0.13 meV per atom in nine of ten, but about one magnetic run in fifty ended in another state."}, "notes": ["The moments are spins alone, and a site's is that within a sphere whose radius is about 0.4 of its atom's shortest bond."], "caution": "Some of these results are doubtful; see the notes after them.", "values": {"magnetic_order": "ferromagnetic", "kind_of_order_is_decided_in_this_method": false, "net_moment_μB_per_formula_unit": 0.66, "magnetisation_T": 0.11, "site_moments_μB": {"Zr": 0.08, "Ag": 0.07}, "spin_polarisation_at_fermi_level_percent": -57, "list_of_orders": [{"order": "parallel spins", "energy_meV_per_magnetic_atom": 0}, {"order": "no moments", "energy_meV_per_magnetic_atom": 9.0}]}, "structure": {"cell": {"a": 3.319, "c": 21.893}, "sites": [["Zr", "6c", 0, 0, 0.2247], ["Ag", "3a", 0, 0, 0], ["C", "3b", 0, 0, 0.5]], "relaxed_in": "r²SCAN", "starting_structure": "a calculated one from the Alexandria database"}, "ground_state": {"method": "r²SCAN", "program": "dft", "energy_above_hull_meV_per_atom": 73}, "notes_on_the_results": {"notes": ["By their coarse meshes of k-points, the list's energies can be several meV off.", "The polarisation is averaged over about 0.1 eV, and is negative since it favours the minority spin.", "Another structure of this formula, one from OQMD in space group Cmcm, lies 71 meV per atom below the crystal.", "The magnetic order is undecided, since a rougher run with opposed spins, which are slight within the atomic spheres, ended near or below parallel spins and wasn't followed up. The values are for the lowest of the other states. DFT often gives a metal weak moments that the real one lacks, so this one's may not be real.", "No state is clearly lower than this one, of those found from seven collinear starts. The list's distances and energies, per Zr or Ag atom, are from rougher runs with fewer k-points, on the structure relaxed from parallel spins. With the two compared states relaxed and with the full k-points, the best other state lies 8.3 meV per Zr or Ag atom higher. One rougher run, whose opposed spins are slight within the atomic spheres, ended 1.9 meV per Zr or Ag atom above parallel spins, and isn't counted among the other states. So parallel spins may lead by less or not at all."]}}